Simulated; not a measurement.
{"formula": "HoTmGeBr2", "space_group": "P3m1", "property": "one free layer's structure and bands, and the energy to peel it off the crystal", "method": {"name": "r²SCAN+rVV10, with HSE06 for the gap that is marked so", "program": "our DFT code", "known_error": "In our tests its exfoliation energies lay within the wide scatter of measurements for three crystals and 35% under the one measurement for a fourth, the gaps of 11 monolayers were on average a fifth narrower than tunnelling spectra give on a substrate (which itself narrows them), and the ionisation energies of three dichalcogenides were within 0.15 eV of the usual values on a substrate, so that with the narrow gaps their affinities came out 0.4 to 0.6 eV too large, while wide-gap BN's ionisation energy was 1.5 eV too small. Those tests were all without HSE06."}, "notes": ["The layer is polar, so its ionisation energies and affinities are for its lower face and then its upper one, by the heights in its structure.", "The layer's values leave out spin–orbit coupling.", "The shortest contact between the crystal's layers is Br–Br.", "The layer was relaxed with about 14 Å of vacuum between its images, keeping its symmetry, and wasn't tested for distortions or unstable vibrations. Its cell is converged to about 0.3% by its stress, with any steps made between relaxations in fixed cells.", "The space group and the ground state are the bulk crystal's, as are the sizes of the errors in the later notes, though their warnings about the method hold for the layer too.", "The remaining notes are on the crystal's structure and ground state.", "Ho and Tm are calculated as trivalent, with their 4f electrons held in the core, so those moments and levels are left out. Their PAW files are pslibrary's, regenerated with an added f projector that was set by agreement with VASP.", "Tm's empty 4f level may really lie below the conduction band, and narrow the gap. Tm is really divalent in salts such as its diiodide, but is held trivalent here. So this crystal may really lie above a mixture that holds Tm²⁺."], "caution": "Some of these results are doubtful; see the notes after them.", "values": {"exfoliation_energy_meV_per_Å2": 13.4, "exfoliation_energy_meV_per_atom": 38, "exfoliation_energy_from_a_better_stacking_meV_per_Å2": 13.6, "layer_band_gap_eV": 0.34, "layer_gap_is_direct": false, "layer_least_direct_gap_eV": 0.78, "layer_valence_top_at": "Γ", "layer_conduction_bottom_at": "M", "layer_band_gap_hse06_eV": 0.54, "layer_ionisation_energy_eV": [4.59, 4.54], "layer_electron_affinity_eV": [4.25, 4.2], "layer_step_in_vacuum_level_eV": 0.05, "layer_magnetic_order_without_4f_moments": "none", "layer_thickness_between_outermost_nuclei_Å": 6.6, "layer_strain_when_freed_percent": 0.0, "layer_spacing_in_the_crystal_Å": 9.73, "shortest_contact_between_layers_Å": 3.92}, "structure": {"free_layer": {"layer_group_in_its_standard_setting": "p3m1", "cell": {"a": 4.062, "b": 4.062, "gamma": 120.0}, "columns": ["element", "x", "y", "height_Å"], "atoms": [["Ho", 0.3333, 0.6667, -1.547], ["Tm", 0.0, 0.0, 1.573], ["Ge", 0.6667, 0.3333, 0.029], ["Br", 0.0, 0.0, -3.301], ["Br", 0.3333, 0.6667, 3.301]], "relaxed_in": "r²SCAN+rVV10"}, "bulk_crystal": {"cell": {"a": 4.062, "c": 9.731}, "sites": [["Ho", "1a", 0, 0, 0], ["Tm", "1b", "1/3", "2/3", 0.3206], ["Ge", "1c", "2/3", "1/3", 0.1618], ["Br", "1a", 0, 0, 0.4976], ["Br", "1b", "1/3", "2/3", 0.82]], "relaxed_in": "r²SCAN+rVV10", "starting_structure": "a calculated one from the Open Quantum Materials Database"}}, "ground_state": {"method": "r²SCAN+rVV10", "program": "our DFT code", "energy_above_hull_meV_per_atom": 0, "magnetic_order_without_4f_moments": "none"}, "notes_on_the_results": {"notes": ["By an estimate from runs of rigid layers, the crystal would gain 0.2 meV/Å² by sliding its layers to another stacking.", "Where the edges lie is less sure than the gap, since other valleys may come close.", "In HSE06, by our DFT code, at the same positions and without spin–orbit coupling or a dipole correction, the layer's gap is 0.54 eV, indirect by 0.49 eV. The crystal's gap in HSE06 is 0.43 eV.", "The band edges leave out the 4f levels of Ho and Tm, which may really lie in the gap and set the ionisation energy or the affinity.", "The remaining notes are on the crystal's structure and ground state.", "In r²SCAN+rVV10, a gap as narrow as this crystal's is often half the real one, or less."]}, "run_times": {"this_property": ["Our DFT code, r²SCAN+rVV10 single point, 6 runs (5 atoms): from 10 s (64 k-points, cell with vacuum) to 39 s (256 k-points) on 4 vCPUs (Intel Xeon), summing to 1.8 min.", "Our DFT code, r²SCAN+rVV10 relaxation in a fixed cell, 2 runs (5 atoms, 64 k-points, cell with vacuum, 4 steps): 14 to 17 s each on 4 vCPUs (Intel Xeon).", "Our DFT code, r²SCAN+rVV10 single point with band energies, 2 runs (5 atoms, 64 k-points, cell with vacuum): 15 s (bands at 71 k-points) and 25 s (bands at 33 k-points) on 4 vCPUs (Intel Xeon).", "Our DFT code, HSE06 single point with band energies, 3 runs (5 atoms): from 39 s (144 k-points, bands at 1 k-point) to 2.7 min (144 k-points, bands at 6 k-points) on 16 vCPUs, summing to 4.3 min.", "Together these used 81 vCPU-minutes."]}}